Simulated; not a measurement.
{"series": "GaSe-type Ga₂SSe (S–Ga–Ga–Se from the bottom) on one layer, parallel, on a common lattice", "what_changes": "the lower layer", "about": "These values are gathered from the members' own records, and the series may have further members that aren't given here. A pair of members is compared in the methods that have both. The methods disagree on it if two put it in opposite orders, each by more than any stated margin, and it's otherwise too close to tell if one is within that margin. Signs are counted likewise. A percentage is null where the mean size is within the margin. Agreement between methods doesn't show that they're right.", "quantities": [{"quantity": "the size of the change in the potential's step between the two hollow stackings, in mV", "methods_and_checks": ["Plane-wave PAW DFT in VASP, for free-standing layers with static nuclei, each in its method's own structure. Any values in HSE06 or the RPA are instead single points on the r²SCAN+rVV10 structures. Each layer's type of structure is assumed, and it may never have been made in that form. r²SCAN+rVV10's steps are 10% off measured ones in bilayers and 20% in thicker stacks, for BN and dichalcogenides. It puts MoS₂'s above those of WS₂, MoSe₂ and WSe₂, where the one study of all four puts it lowest. Barriers, binding energies and gaps weren't checked against measurements, and the one wall's width that was is 51% too large. "], "members": [{"member": "GaS", "r²SCAN+rVV10": 14.8, "LDA": 41.0, "HSE06-D3(BJ)": 7.7}, {"member": "GaSe", "r²SCAN+rVV10": 18.7, "LDA": 43.3, "HSE06-D3(BJ)": 12.5}, {"member": "GaSe-type Ga₂SSe (Se–Ga–Ga–S from the bottom)", "r²SCAN+rVV10": 7.2, "LDA": 30.6, "HSE06-D3(BJ)": 0.8}, {"member": "GaSe-type Ga₂SSe (S–Ga–Ga–Se from the bottom)", "r²SCAN+rVV10": 23.2, "LDA": 48.9, "HSE06-D3(BJ)": 17.7}, {"member": "H-MoTe₂", "r²SCAN+rVV10": 55.6, "LDA": 88.9, "HSE06-D3(BJ)": 47.7}, {"member": "HfS₂", "r²SCAN+rVV10": 7.5, "LDA": 5.3, "HSE06-D3(BJ)": 1.7}, {"member": "PtSe₂", "r²SCAN+rVV10": 74.7, "LDA": 112.2, "HSE06-D3(BJ)": 71.4}, {"member": "SnS₂", "r²SCAN+rVV10": 7.2, "LDA": 7.7, "HSE06-D3(BJ)": 3.4}, {"member": "ZrS₂", "r²SCAN+rVV10": 13.9, "LDA": 15.2, "HSE06-D3(BJ)": 6.0}], "agreement": {"margin": 1.0, "all methods": {"on_each_member's_sign": {"agree": 7, "disagree": 0, "too_close_to_tell": 2}, "on_each_pair's_order": {"agree": 31, "disagree": 2, "too_close_to_tell": 3}}, "LDA against r²SCAN+rVV10": {"on_each_member's_sign": {"agree": 9, "disagree": 0}, "on_each_pair's_order": {"agree": 31, "disagree": 1, "too_close_to_tell": 4}, "mean_difference": 18.9, "mean_absolute_difference_as_percent_of_the_mean_size": 78.4, "mean_absolute_difference_in_changes_between_members_as_percent_of_their_mean_size": 68.5}, "HSE06-D3(BJ) against r²SCAN+rVV10": {"on_each_member's_sign": {"agree": 8, "disagree": 0, "too_close_to_tell": 1}, "on_each_pair's_order": {"agree": 32, "disagree": 0, "too_close_to_tell": 4}, "mean_difference": -5.99, "mean_absolute_difference_as_percent_of_the_mean_size": 24.2, "mean_absolute_difference_in_changes_between_members_as_percent_of_their_mean_size": 7.6}}}, {"quantity": "the barrier to sliding out of the lower hollow, in meV per cell"}, {"quantity": "the binding energy, in meV/Å²"}, {"quantity": "the spacing in the lower hollow, in Å", "methods_and_checks": ["Plane-wave PAW DFT in VASP, for free-standing layers with static nuclei, each in its method's own structure. Any values in HSE06 or the RPA are instead single points on the r²SCAN+rVV10 structures. Each layer's type of structure is assumed, and it may never have been made in that form. r²SCAN+rVV10's steps are 10% off measured ones in bilayers and 20% in thicker stacks, for BN and dichalcogenides. It puts MoS₂'s above those of WS₂, MoSe₂ and WSe₂, where the one study of all four puts it lowest. Barriers, binding energies and gaps weren't checked against measurements, and the one wall's width that was is 51% too large. "], "members": [{"member": "GaS", "r²SCAN+rVV10": 3.177, "LDA": 2.995}, {"member": "GaSe", "r²SCAN+rVV10": 3.225, "LDA": 3.03}, {"member": "GaSe-type Ga₂SSe (Se–Ga–Ga–S from the bottom)", "r²SCAN+rVV10": 3.152, "LDA": 2.974}, {"member": "GaSe-type Ga₂SSe (S–Ga–Ga–Se from the bottom)", "r²SCAN+rVV10": 3.249, "LDA": 3.042}, {"member": "H-MoTe₂", "r²SCAN+rVV10": 3.364, "LDA": 3.124}, {"member": "HfS₂", "r²SCAN+rVV10": 3.075, "LDA": 2.846}, {"member": "PtSe₂", "r²SCAN+rVV10": 3.104, "LDA": 2.758}, {"member": "SnS₂", "r²SCAN+rVV10": 3.13, "LDA": 2.85}, {"member": "ZrS₂", "r²SCAN+rVV10": 3.047, "LDA": 2.807}], "agreement": {"margin": 0.005, "all methods": {"on_each_member's_sign": {"agree": 9, "disagree": 0}, "on_each_pair's_order": {"agree": 33, "disagree": 3}}, "LDA against r²SCAN+rVV10": {"on_each_member's_sign": {"agree": 9, "disagree": 0}, "on_each_pair's_order": {"agree": 33, "disagree": 2, "too_close_to_tell": 1}, "mean_difference": -0.233, "mean_absolute_difference_as_percent_of_the_mean_size": 7.4, "mean_absolute_difference_in_changes_between_members_as_percent_of_their_mean_size": 52.4}}}, {"quantity": "the gap in the hollow that is lower in r²SCAN+rVV10, in eV", "methods_and_checks": ["Plane-wave PAW DFT in VASP, for free-standing layers with static nuclei, each in its method's own structure. Any values in HSE06 or the RPA are instead single points on the r²SCAN+rVV10 structures. Each layer's type of structure is assumed, and it may never have been made in that form. r²SCAN+rVV10's steps are 10% off measured ones in bilayers and 20% in thicker stacks, for BN and dichalcogenides. It puts MoS₂'s above those of WS₂, MoSe₂ and WSe₂, where the one study of all four puts it lowest. Barriers, binding energies and gaps weren't checked against measurements, and the one wall's width that was is 51% too large. "], "members": [{"member": "GaS", "r²SCAN+rVV10": 2.277, "LDA": 1.841, "HSE06": 2.756}, {"member": "GaSe", "r²SCAN+rVV10": 2.029, "LDA": 1.604, "HSE06": 2.483}, {"member": "GaSe-type Ga₂SSe (Se–Ga–Ga–S from the bottom)", "r²SCAN+rVV10": 2.196, "LDA": 1.76, "HSE06": 2.676}, {"member": "GaSe-type Ga₂SSe (S–Ga–Ga–Se from the bottom)", "r²SCAN+rVV10": 2.121, "LDA": 1.687, "HSE06": 2.587}, {"member": "H-MoTe₂", "r²SCAN+rVV10": 1.043, "LDA": 1.077, "HSE06": 1.346}, {"member": "HfS₂", "r²SCAN+rVV10": 1.193, "LDA": 0.755, "HSE06": 1.649}, {"member": "PtSe₂", "r²SCAN+rVV10": 1.488, "LDA": 1.139, "HSE06": 1.94}, {"member": "SnS₂", "r²SCAN+rVV10": 1.13, "LDA": 0.803, "HSE06": 1.632}, {"member": "ZrS₂", "r²SCAN+rVV10": 0.976, "LDA": 0.607, "HSE06": 1.427}], "agreement": {"margin": 0.02, "all methods": {"on_each_member's_sign": {"agree": 9, "disagree": 0}, "on_each_pair's_order": {"agree": 32, "disagree": 4}}, "LDA against r²SCAN+rVV10": {"on_each_member's_sign": {"agree": 9, "disagree": 0}, "on_each_pair's_order": {"agree": 33, "disagree": 3}, "mean_difference": -0.353, "mean_absolute_difference_as_percent_of_the_mean_size": 22.5, "mean_absolute_difference_in_changes_between_members_as_percent_of_their_mean_size": 21.4}, "HSE06 against r²SCAN+rVV10": {"on_each_member's_sign": {"agree": 9, "disagree": 0}, "on_each_pair's_order": {"agree": 34, "disagree": 1, "too_close_to_tell": 1}, "mean_difference": 0.449, "mean_absolute_difference_as_percent_of_the_mean_size": 28.0, "mean_absolute_difference_in_changes_between_members_as_percent_of_their_mean_size": 8.3}}}]}